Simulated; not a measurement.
{"formula": "Tl2HgSnSe4", "space_group": "I-42m", "property": "second-order optical susceptibility", "method": {"name": "r²SCAN perturbation theory to third order, for the electrons at low frequency with the ions held, on the structure from r²SCAN+rVV10", "program": "The DFT code, with our own scripts for the figures over directions", "known_error": "In our tests on CdTe, ZnGeP₂, GaAs and ZnO, whose gaps in r²SCAN are under 1.5 eV, the largest entries were 1.2, 1.2, 1.35 and 3.2 times those measured with infrared light (ZnO's by Zu et al., arXiv:2304.14532), and a smaller entry was far rougher."}, "notes": ["The response has local fields but no excitons, and keeps r²SCAN's own gap, which is about 1.0 eV on its k-mesh, though a mesh can miss the band edges.", "d is half of χ⁽²⁾, in Voigt's notation with x, y and z along a, b and c. Symmetry, and Kleinman's at low frequency, gives the entries that aren't listed, and all change sign in the inverted crystal.", "A powder's d is Kurtz and Perry's root mean square over orientations, which ignores phase matching. The largest d is a size, without its sign.", "The values leave out spin–orbit coupling.", "The remaining notes are on the crystal's structure and ground state.", "Without spin–orbit coupling, a narrow gap in r²SCAN+rVV10 of a compound of Sb, Te, Hg or Tl can be too wide as well as too narrow."], "values": {"powder_d_pm_per_V": 17.4, "largest_d_with_pump_and_harmonic_polarised_alike_pm_per_V": 23.7, "light_polarised_for_that_d": "at θ = 55° from z and φ = 45° from x", "d_pm_per_V": {"d14": -20.6}, "refractive_indices_for_light_polarised": {"across c": 2.964, "along c": 3.197}, "miller_ratio_pm_per_V": 0.031}, "structure": {"cell": {"a": 8.029, "c": 6.931}, "sites": [["Tl", "4c", 0, 0.5, 0], ["Hg", "2a", 0, 0, 0], ["Sn", "2b", 0, 0, 0.5], ["Se", "8i", 0.1749, 0.1749, 0.2681]], "relaxed_in": "r²SCAN+rVV10", "starting_structure": "a calculated one from the Materials Project"}, "ground_state": {"method": "r²SCAN+rVV10", "program": "dft", "energy_above_hull_meV_per_atom": 0, "magnetic_order": "none"}, "notes_on_the_results": {"notes": ["Miller's ratio is the powder's d over the cube of the mean linear susceptibility. The run bounds its own numerical error at 0.01 pm/V in an entry of d.", "The tests that give the known error had no compound of Tl or Hg."]}, "run_times": {"this_property": ["r²SCAN DFPT Raman tensors and χ⁽²⁾ with their ground state (8 atoms, 4×4×4 k-mesh, 6×6×6 k-mesh for the density and further k-points of its own for the field's response): 5.9 min on 16 vCPUs (AMD EPYC)."]}}